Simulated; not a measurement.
{"formula": "Y6NiBi2", "space_group": "P-62m", "property": "magnetic moments under pressure", "method": {"name": "r²SCAN+rVV10, from cells of slightly less and more volume with the shape and atoms relaxed, at 0 K", "program": "dft", "known_error": "In our tests of r²SCAN on three strongly magnetic metals, the net moment's fall with pressure was within 12% of the measured one in two of them, but three times too small in YFe₂, and in 29 crystals whose d ln m/d ln V was 1 or more, another meta-GGA found no magnetic order in half, and typically differed by a factor of two in the rest."}, "notes": ["The values leave out spin–orbit coupling.", "The remaining notes are on the crystal's structure and ground state.", "r²SCAN+rVV10 can give a metal moments that are too large, or that the real one lacks, and can choose the wrong order."], "structure": {"cell": {"a": 8.383, "c": 4.092}, "sites": [["Y", "3f", 0.4022, 0, 0], ["Y", "3g", 0.7651, 0, 0.5], ["Ni", "1a", 0, 0, 0], ["Bi", "2d", "1/3", "2/3", 0.5]], "relaxed_in": "r²SCAN+rVV10", "starting_structure": "a calculated one from the Open Quantum Materials Database"}, "values": {"log_moment_slope_with_log_volume": 0.26, "hydrostatic_bulk_modulus_GPa": 62.3}, "ground_state": {"method": "r²SCAN+rVV10", "program": "dft", "energy_above_hull_meV_per_atom": 4, "magnetic_order": "ferromagnetic"}, "notes_on_the_results": {"notes": ["With 2% less and more volume (steps of 0.02 in ln V), and the shape and atoms relaxed, in the same magnetic order, the pressure changes by +1.29 and −1.20 GPa, which is a bulk modulus of 62.3 GPa. Each 1% of volume changes a by 0.31% and c by 0.38%.", "The integral of the spin density's size, which is 0.55 μB per atom, changes by −0.54% when squeezed and by +0.51% when stretched, so d ln m/d ln V is 0.26. The net moment changes by −0.024 and +0.020 μB per formula unit."]}, "run_times": {"this_property": ["r²SCAN+rVV10 relaxation in a fixed cell, 5 runs (9 atoms, 432 k-points, spin-polarised): from 21 s (2 steps) to 50 s (3 steps) on 16 vCPUs (AMD EPYC), summing to 2.5 min."]}}